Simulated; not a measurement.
{"material": "ZnO with Co on 33.3% of the cation sites, stress-free", "series": ["ZnO with 16 X on cation sites, in a cell of 48 formula units, stress-free: the element X changes", "ZnO with n Co on cation sites, in a cell of 48 formula units, stress-free: the number n changes"], "method": "Plane-wave PAW DFT in our DFT code, with static nuclei, in a neutral periodic cell of 48 formula units, Zn32Co16O48. Structures were searched with the learned potential PET-MAD, which also proposed the steps, and relaxed on r²SCAN+rVV10's forces at the k-point (¼, ¼, ¼). Values in r²SCAN, PBEsol and LDA are each relaxed again in that functional, on its own lattice, and HSE06's are single points on the r²SCAN+rVV10 structures. Energies, gaps and charges are taken on four k-points that include Γ, after a search for lower electronic states, which also tries spin in the main method, and in the others if the gap is narrow. A gap is between the last filled and the first empty level there, a defect's included. The smooth cutoff is centred at 570 eV, or 510 eV in HSE06. The cell's size and c/a are free, and it keeps its hexagonal shape. The cations are in one fixed quasi-random arrangement. The moments of Co start high and parallel, and there is no Hubbard U. The search for lower states seldom changes that order, though opposed moments can lie lower, and by unlike amounts in different structures. Coordinations are Hoppe's effective ones, with their weighted bond lengths. The dopants' and vacancies' sites aren't searched again in the reversed state, so it can differ in energy. Uniform reversal is a climbing elastic band on which the columns of atoms along c are held in step. The atoms are otherwise free. A barrier is its top over the starting state. That top wasn't tested for a second unstable direction, so a lower way may lie beside it. The polarisation is half the charge that a reversal moves along c, by Berry phases. Those phases, and the images' and the reversed state's energies, are at (¼, ¼, ¼). The steepest slope is the field along c at which the band's own path would run downhill throughout. Nothing is relaxed in a field, so it only estimates the intrinsic coercive field. Real films switch by nuclei and moving walls, at lower fields. The free path holds no atoms, and its barrier depends on the cell's size. It was searched with PET-MAD, on which its way between the saddles rests. The other methods have only the saddle that is highest in the main one.", "known_errors": ["The checks against measurements give mean differences, for r²SCAN+rVV10 unless another method is named. Our marks were set beforehand. A value's is in brackets, and changes between compositions or stresses have to be within 50% of their size, with 80% going the right way.", "The polarisation, against the remanent one of AlScN, AlBN, AlYN, AlGdN, GaScN and ZnMgO films: 7% off on 15 values (mark 10%); the changes are 37% off; 6 of 6 go the right way. This met our marks.", "The steepest slope of a uniform reversal's energy against its polarisation, in stress-free cells, against alloy films' coercive fields: 4.0 times as large on 9 values (mark 50%). This missed our marks. In clamped AlScN it's 6 times. Films switch by nuclei and moving walls.", "That slope's relative changes, against those of coercive fields: the changes are 39% off; 12 of 14 go the right way. This met our marks.", "Barriers have no measured values. Other dopants weren't checked, nor the effects of vacancies.", "VASP's r²SCAN+rVV10 differs by 1% on 6 barriers (of 228 meV per formula unit on average).", "In undoped crystals, on 24 barriers (of 409 meV per formula unit on average), the differences from the RPA are 3% for r²SCAN+rVV10, 4% for r²SCAN, 8% for PBEsol, 4% for LDA and 2% for HSE06.", "The free path is searched twice, the second time harder, and the lower sound one is kept. ", "Our DFT code warns that the Berry phases' mesh is coarse, but 2×2×4 k-points changed 7 polarisations by 0.2% at most.", "Another quasi-random arrangement of the dopants changed 12 uniform barriers by 4% on average, and 19 meV per formula unit at most."], "doubts": ["Some of these results are doubtful; see the notes after them."], "starting_state": {"r²SCAN+rVV10": {"a_A": 3.226, "c_A": 5.192, "c_over_a": 1.609, "mean_u": 0.3801, "least_and_most_buckling_of_a_column_A": [0.61, 0.63], "volume_per_cation_site_A3": 23.4, "by_element": {"Zn": {"coordination": 4.0, "bond_A": 1.965, "bader_charge_e": 1.29}, "Co": {"coordination": 4.0, "bond_A": 1.969, "bader_charge_e": 1.28}, "O": {"coordination": 4.0, "bond_A": 1.966, "bader_charge_e": -1.29}}, "moment_muB": 48.0}, "gap_eV": {"r²SCAN+rVV10": 0.02, "HSE06": 1.9}}, "uniform_reversal": {"by the layered hexagonal structure": {"motion": "Each buckled layer flattens, and buckles the other way.", "barrier_meV_per_formula_unit": null, "no_polarisation": {"r²SCAN+rVV10": "The gap falls under 0.15 eV on this route.", "r²SCAN": "The gap falls under 0.15 eV on this route.", "PBEsol": "The gap falls under 0.15 eV on this route.", "LDA": "The gap falls under 0.15 eV on this route."}, "reversed_state's_energy_meV_per_formula_unit": {"r²SCAN+rVV10": -0.1, "r²SCAN": -0.1, "PBEsol": -1.0, "LDA": -4.5}, "r²SCAN+rVV10": {"images": {"energy_meV_per_formula_unit": [0.0, 0.0, 0.3, 2.3, 10.6, 28.7, 54.7, 82.1, 105.7, 117.2, 102.5, 85.2, 59.1, 34.4, 15.3, 3.4, 0.5, -0.1, -0.1], "largest_force_left_eV_per_A": 0.27}}, "top": {"r²SCAN+rVV10": {"a_A": 3.42, "c_A": 4.414, "c_over_a": 1.291, "mean_u": 0.5079, "least_and_most_buckling_of_a_column_A": [-0.04, -0.03], "volume_per_cation_site_A3": 22.35, "by_element": {"Zn": {"coordination": 4.4, "bond_A": 2.023, "bader_charge_e": 1.31}, "Co": {"coordination": 4.6, "bond_A": 2.033, "bader_charge_e": 1.3}, "O": {"coordination": 4.5, "bond_A": 2.026, "bader_charge_e": -1.31}}, "moment_muB": 48.0}, "gap_eV": {"r²SCAN+rVV10": 0.22, "HSE06": 2.13}}}}, "lowest_free_path_found": {"search": "PET-MAD relaxed 10 paths, towards 1 reversed state. The one that was kept, by its r²SCAN+rVV10 top, began as the route by the layered hexagonal structure, taken by single columns. It has 19 high summits in PET-MAD, of which r²SCAN+rVV10 refined 2.", "barrier_meV_per_formula_unit": {"r²SCAN+rVV10": 69.1, "r²SCAN": 64.0, "PBEsol": 59.7, "HSE06": 58.9}, "r²SCAN+rVV10": {"barrier_eV_per_cell": 3.32, "columns_at_the_top": {"under a fifth of the way": 17, "on their way": 1, "over four fifths of the way": 6}}, "top": {"r²SCAN+rVV10": {"a_A": 3.252, "c_A": 5.213, "c_over_a": 1.603, "mean_u": 0.4425, "least_and_most_buckling_of_a_column_A": [-0.59, 0.64], "volume_per_cation_site_A3": 23.88, "by_element": {"Zn": {"coordination": 3.9, "bond_A": 1.962, "bader_charge_e": 1.29}, "Co": {"coordination": 3.9, "bond_A": 1.967, "bader_charge_e": 1.28}, "O": {"coordination": 3.9, "bond_A": 1.964, "bader_charge_e": -1.29}}, "moment_muB": 48.2}, "gap_eV": {"r²SCAN+rVV10": 0.01, "HSE06": 1.81}}}, "changes": {"from": "ZnO, stress-free", "the barrier on the lowest free path found, in meV per formula unit": {"r²SCAN+rVV10": 2.2, "r²SCAN": 2.1, "PBEsol": -0.1, "HSE06": 3.2, "methods_agree_on_the_sign": "too close to tell among these, but there is no value in LDA"}}, "notes_on_the_results": {"doubts": ["In r²SCAN+rVV10 the wurtzite phase has almost no gap, for which these k-points are few.", "A force of 0.27 eV/Å is left in the top of the route by the layered hexagonal structure, so its energy isn't given.", "In r²SCAN, the top of the route by the layered hexagonal structure didn't settle, so it has no value there.", "In images of the route by the layered hexagonal structure, our DFT code warned of lower_energy_magnetic_state.", "In the top of the route by the layered hexagonal structure our DFT code warned of lower_energy_magnetic_state.", "In LDA no saddle was found near the free path's top, so it has no value there.", "In the free path's top our DFT code warned of lower_energy_magnetic_state.", "In r²SCAN+rVV10 the free path's top has almost no gap, for which these k-points are few."]}, "run_times": ["one route's r²SCAN+rVV10 relaxations and elastic bands in our DFT code, with starts and steps from PET-MAD (96 atoms): 15,101 s on 8 vCPUs (AMD EPYC 9755).", "a search for paths with PET-MAD, and its r²SCAN+rVV10 saddles in our DFT code, 2 runs (96 atoms): 2,826 to 3,866 s each on 16 vCPUs (Intel Xeon 6975P-C, Intel Xeon Platinum 8375C).", "r²SCAN+rVV10 single points in our DFT code, with a search for lower electronic states and Bader charges (96 atoms): 5,978 s on 8 vCPUs (AMD EPYC 9755).", "the phases, bands and saddle relaxed again in r²SCAN, in our DFT code, with steps from PET-MAD (96 atoms): 18,339 s on 8 vCPUs (AMD EPYC 9755).", "r²SCAN single points in our DFT code, with a search for lower electronic states (96 atoms): 3,289 s on 8 vCPUs (AMD EPYC).", "the phases, bands and saddle relaxed again in PBEsol, in our DFT code, with steps from PET-MAD (96 atoms): 9,539 s on 8 vCPUs (AMD EPYC 9755).", "PBEsol single points in our DFT code, with a search for lower electronic states (96 atoms): 1,842 s on 8 vCPUs (AMD EPYC 9755).", "the phases, bands and saddle relaxed again in LDA, in our DFT code, with steps from PET-MAD (96 atoms): 9,964 s on 8 vCPUs (AMD EPYC 9755).", "LDA single points in our DFT code, with a search for lower electronic states (96 atoms): 1,690 s on 8 vCPUs (AMD EPYC 9755).", "HSE06 single points in our DFT code, with a search for lower electronic states (96 atoms): 191 s on one H100.", "r²SCAN+rVV10 single points in our DFT code, with a search for lower electronic states and Berry phases (96 atoms): 4,748 s on 8 vCPUs (AMD EPYC 9755).", "r²SCAN single points in our DFT code, with a search for lower electronic states and Berry phases (96 atoms): 2,959 s on 8 vCPUs (AMD EPYC).", "PBEsol single points in our DFT code, with a search for lower electronic states and Berry phases (96 atoms): 3,032 s on 8 vCPUs (AMD EPYC 9755).", "LDA single points in our DFT code, with a search for lower electronic states and Berry phases (96 atoms): 4,634 s on 8 vCPUs (AMD EPYC 9755)."]}